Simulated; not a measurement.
{"material": "amorphous SiO₂/largely crystalline HfO₂ with an oxide layer of 75% B and 25% P", "family": "dipole layers between amorphous silica and largely crystalline hafnia", "design": {"dopant": "P", "codopant": "B", "share": 75}, "added_cations_1e14_per_cm2": {"B": 5.44, "P": 1.81}, "method": "Learned potentials made this structure. NEP89 quenched the two films, and PET-MAD relaxed them, and then, with every mass set to 25 u, melted the middle of the stack at 5000 K, held it at 3200 K for 4.5 ps, cooled it to 1400 K in 9 ps and then to 100 K, and relaxed it. r²SCAN at 500 eV (PAW, Γ point, dipole correction) then relaxed it for up to 12 steps, towards 0.12 eV/Å. Atoms tagged 0 stayed where the potentials put them, and those tagged 2 moved as one body. The undoped stacks' and crystalline oxides' values were calculated beforehand in the DFT code, with the same PAW files. A threshold shift is the vacuum step of a blank, which is the same stack with a layer of HfO₂, less this stack's. In trials with P alone, no chain of bonds joined the silica to the hafnia in 3 of 16 cells. The shift of such a cell is that of two separate faces with the oxide between them, and not of a bonded gate stack.", "check_against_measurements": "This method missed its check: for six elements, differences between mean shifts were 0.32 V off, where 0.25 was allowed and predicting no change gives 0.44. That supports a large change's direction, and not its size. The other quantities are unchecked. No measured shift was compared for B. No measured shift was compared for P.", "limits": "There is no silicon channel, gate metal or fixed charge, and the layer was put at the interface by hand. The potentials have no explicit long-range electrostatics. PET-MAD's energies favour large dipoles more than r²SCAN's do, so it probably exaggerates differences between layers. The slab's free faces can set its gap. The melt's height is fixed by an assumed volume for each oxide, which the added thickness mostly repeats.", "note": "This is one small glass. Its step scatters from glass to glass by 0.6 to 1.2 V, depending on the layer, so only the mean of many is a prediction. A state's shares are as the DFT code divides it among the atoms, and another division would give other shares.", "zero_of_the_shifts": "The blank only adds HfO₂ to HfO₂, which should shift nothing, yet its vacuum step lies 0.26 ± 0.05 V from that of the stack with no layer, for an unknown cause. So the zero of these shifts is unsure by about that much, and those from the blank were mostly more negative than the measured ones.", "threshold_shift_of_all_cells_V": {"mean": -0.31, "standard_error": 0.099, "cells": 124, "mean_from_the_stack_with_no_layer": -0.061}, "r2SCAN": {"vacuum_step_hafnia_less_silica_eV": -0.64, "slab_gap_eV": 4.185, "highest_filled_state_shares": {"Si": 0.0, "O": 0.95, "Hf": 0.05, "B": 0.0, "P": 0.0}, "lowest_empty_state_shares": {"Si": 0.0, "O": 0.41, "Hf": 0.59, "B": 0.0, "P": 0.0}, "threshold_shift_V": -1.442, "largest_force_left_eV_per_angstrom": 0.289, "dopants": {"B": {"effective_coordination_number": 2.98, "oxygen_bond_angstrom": 1.366, "share_of_its_oxygens_on_Si": 0.33, "share_of_its_oxygens_on_Hf": 0.56}, "P": {"effective_coordination_number": 3.95, "oxygen_bond_angstrom": 1.534, "share_of_its_oxygens_on_Si": 0.12, "share_of_its_oxygens_on_Hf": 0.62}}, "Si_O_Si_bridges": 43, "oxygens_on_one_Si": 10, "O_O_bonds": 0}, "structure_from_the_learned_potentials": {"cell_angstrom": [10.5, 10.5, 29.0], "elements": "Si Si Si O O Si O Si O O O O O Si O Si O Si O O O Si O O Si O O O O O Si Si Si O Si Si O Si O O O O Si O Si O O O O O Si Si O O O Si Si O O O Si O O Si O O O O O O O O Hf O O O Hf O O O O O O O O O O O Hf Hf O O O O Hf O Hf Hf Hf Hf Hf O O O O Hf O Hf O Hf Hf O O O O Hf O O Hf O Hf Hf Hf O O Hf Hf O Hf Hf O O O O Hf O O O O O O O O O B O P O O B O O O B O P O B O B O O O O O B", "tags": "1000001001111010101000100000111111001100000110100011111111101111011010001222122122122221111112211121212112121222112111222112211122122121112212211111111111111111111111", "positions_angstrom": [[1.623, 7.011, 10.546], [4.351, 6.326, 8.81], [2.448, 8.462, 7.962], [2.838, 4.144, 6.122], [7.627, 9.33, 5.264], [5.653, 1.527, 7.711], [5.088, 0.798, 9.056], [7.677, 0.293, 5.958], [6.146, 0.677, 6.392], [1.187, 2.514, 12.031], [4.932, 7.425, 12.617], [2.063, 5.633, 9.848], [0.321, 8.728, 13.917], [7.079, 5.138, 6.064], [7.862, 9.748, 11.155], [1.261, 4.443, 6.371], [0.031, 6.968, 10.647], [0.442, 7.311, 6.312], [4.399, 9.151, 10.612], [1.574, 8.473, 6.578], [0.241, 3.421, 5.57], [9.214, 2.897, 5.887], [4.428, 6.116, 10.406], [8.537, 1.519, 5.228], [8.112, 7.9, 5.894], [5.745, 7.101, 8.652], [7.882, 7.853, 7.515], [10.353, 6.924, 7.763], [10.476, 4.053, 10.392], [7.625, 1.067, 13.027], [9.762, 7.473, 9.283], [9.299, 10.229, 10.55], [4.011, 6.267, 11.926], [10.248, 10.447, 11.899], [7.291, 6.694, 8.504], [4.309, 4.074, 6.8], [5.674, 10.004, 12.664], [7.258, 10.087, 12.601], [3.362, 9.729, 8.31], [4.557, 2.524, 7.112], [8.149, 4.062, 5.502], [8.451, 0.153, 7.376], [8.473, 1.536, 8.244], [9.725, 9.097, 9.467], [3.906, 10.394, 9.678], [7.405, 5.312, 7.656], [1.799, 8.243, 9.48], [3.285, 7.091, 7.876], [7.002, 2.208, 8.314], [9.685, 7.836, 5.46], [4.556, 8.963, 12.214], [10.443, 3.631, 11.964], [8.333, 6.761, 9.699], [2.4, 3.1, 9.814], [8.922, 3.14, 12.321], [7.572, 2.674, 13.102], [0.296, 10.263, 13.441], [9.105, 1.115, 9.706], [10.048, 0.375, 14.806], [4.376, 4.826, 8.235], [2.567, 2.242, 11.177], [2.507, 6.95, 11.914], [3.924, 2.659, 11.999], [1.318, 4.257, 9.512], [0.984, 4.418, 7.991], [2.867, 0.735, 10.618], [3.203, 9.351, 12.975], [9.368, 2.627, 7.484], [0.771, 3.286, 15.221], [7.318, 6.586, 5.33], [1.026, 5.926, 5.734], [5.529, 4.662, 5.874], [0.74, 10.106, 19.437], [3.788, 6.433, 21.95], [6.275, 1.187, 23.709], [3.788, 9.932, 21.952], [5.918, 2.803, 19.594], [6.318, 6.433, 21.752], [1.07, 6.429, 21.773], [2.484, 4.524, 19.851], [6.274, 4.684, 23.706], [3.476, 1.179, 23.77], [2.372, 0.895, 19.494], [8.715, 8.181, 23.772], [1.03, 4.68, 23.729], [6.275, 8.19, 23.702], [9.045, 2.926, 21.958], [0.551, 2.722, 18.009], [5.614, 6.539, 19.371], [3.945, 10.009, 19.389], [5.084, 8.373, 20.057], [9.983, 6.828, 15.915], [4.35, 0.056, 17.414], [6.317, 9.94, 21.748], [2.327, 6.43, 23.353], [8.217, 8.745, 16.09], [0.355, 5.172, 14.871], [9.146, 3.176, 18.753], [10.162, 1.178, 22.253], [5.32, 6.422, 15.711], [7.568, 9.931, 23.337], [2.379, 8.749, 19.532], [1.072, 9.931, 21.772], [8.054, 4.7, 18.214], [1.766, 0.488, 13.727], [2.327, 2.929, 23.352], [5.388, 4.704, 20.139], [10.16, 4.678, 22.255], [5.175, 3.148, 17.796], [7.568, 6.431, 23.34], [2.327, 9.93, 23.353], [9.044, 9.929, 21.956], [1.671, 8.292, 16.386], [0.528, 6.569, 18.728], [6.32, 2.929, 21.75], [1.488, 2.855, 19.782], [5.057, 4.452, 15.8], [8.785, 7.346, 18.537], [7.568, 2.927, 23.339], [3.475, 8.18, 23.769], [4.906, 4.683, 22.233], [0.372, 1.691, 16.25], [2.172, 6.469, 19.8], [1.072, 2.924, 21.77], [3.79, 2.932, 21.954], [8.341, 6.212, 16.964], [10.361, 8.848, 15.893], [10.268, 4.159, 20.088], [4.905, 8.184, 22.231], [4.907, 1.182, 22.233], [5.826, 8.542, 15.17], [1.031, 8.182, 23.73], [8.714, 4.677, 23.77], [8.902, 2.43, 16.628], [10.161, 8.18, 22.255], [10.35, 1.276, 20.126], [10.245, 8.354, 20.084], [0.108, 10.248, 17.488], [1.031, 1.182, 23.73], [8.717, 1.177, 23.771], [7.66, 2.084, 19.332], [9.045, 6.43, 21.96], [3.474, 4.682, 23.768], [4.928, 1.155, 20.113], [4.95, 3.288, 16.49], [4.581, 2.095, 15.789], [7.291, 8.308, 14.961], [6.3, 6.621, 17.428], [7.616, 2.995, 14.682], [9.992, 7.377, 19.123], [4.354, 4.892, 12.709], [6.165, 3.3, 12.542], [7.353, 6.72, 14.955], [4.824, 3.604, 12.416], [0.259, 4.882, 12.928], [3.761, 0.845, 16.241], [2.005, 6.134, 15.29], [2.909, 10.285, 13.895], [3.781, 10.468, 14.954], [8.484, 3.32, 15.677], [3.829, 6.481, 18.736], [7.833, 8.924, 13.632], [8.964, 4.608, 15.698], [2.345, 1.244, 16.541], [3.765, 7.397, 16.104], [2.427, 7.265, 15.937]]}, "structure_after_r2SCAN": {"cell_angstrom": [10.5, 10.5, 29.0], "elements": "Si Si Si O O Si O Si O O O O O Si O Si O Si O O O Si O O Si O O O O O Si Si Si O Si Si O Si O O O O Si O Si O O O O O Si Si O O O Si Si O O O Si O O Si O O O O O O O O Hf O O O Hf O O O O O O O O O O O Hf Hf O O O O Hf O Hf Hf Hf Hf Hf O O O O Hf O Hf O Hf Hf O O O O Hf O O Hf O Hf Hf Hf O O Hf Hf O Hf Hf O O O O Hf O O O O O O O O O B O P O O B O O O B O P O B O B O O O O O B", "tags": "1000001001111010101000100000111111001100000110100011111111101111011010001222122122122221111112211121212112121222112111222112211122122121112212211111111111111111111111", "positions_angstrom": [[1.599, 7.035, 10.549], [4.351, 6.326, 8.81], [2.448, 8.462, 7.962], [2.838, 4.144, 6.122], [7.627, 9.33, 5.264], [5.653, 1.527, 7.711], [5.076, 0.809, 9.058], [7.677, 0.293, 5.958], [6.146, 0.677, 6.392], [1.152, 2.624, 12.012], [4.929, 7.44, 12.624], [2.045, 5.652, 9.866], [0.294, 8.756, 13.872], [7.079, 5.138, 6.064], [7.809, 9.75, 11.039], [1.261, 4.443, 6.371], [0.012, 7.014, 10.649], [0.442, 7.311, 6.312], [4.378, 9.15, 10.587], [1.574, 8.473, 6.578], [0.241, 3.421, 5.57], [9.214, 2.897, 5.887], [4.419, 6.147, 10.407], [8.537, 1.519, 5.228], [8.112, 7.9, 5.894], [5.745, 7.101, 8.652], [7.882, 7.853, 7.515], [10.353, 6.924, 7.763], [10.441, 4.097, 10.34], [7.576, 1.208, 12.748], [9.755, 7.478, 9.268], [9.271, 10.221, 10.486], [3.972, 6.297, 11.917], [10.205, 10.435, 11.821], [7.291, 6.694, 8.504], [4.309, 4.074, 6.8], [5.658, 10.055, 12.584], [7.231, 10.196, 12.47], [3.362, 9.729, 8.31], [4.557, 2.524, 7.112], [8.149, 4.062, 5.502], [8.451, 0.153, 7.376], [8.473, 1.536, 8.244], [9.718, 9.104, 9.404], [3.883, 10.412, 9.678], [7.405, 5.312, 7.656], [1.792, 8.25, 9.469], [3.285, 7.091, 7.876], [7.002, 2.208, 8.314], [9.685, 7.836, 5.46], [4.549, 8.988, 12.191], [10.413, 3.757, 11.935], [8.334, 6.762, 9.692], [2.391, 3.12, 9.804], [8.882, 3.305, 12.273], [7.519, 2.79, 12.975], [0.239, 10.286, 13.363], [9.11, 1.134, 9.69], [9.984, 0.449, 14.665], [4.376, 4.826, 8.235], [2.528, 2.272, 11.176], [2.494, 7.009, 11.906], [3.891, 2.659, 11.995], [1.307, 4.274, 9.511], [0.984, 4.418, 7.991], [2.832, 0.758, 10.605], [3.201, 9.382, 12.934], [9.368, 2.627, 7.484], [0.312, 3.344, 14.859], [7.318, 6.586, 5.33], [1.026, 5.926, 5.734], [5.529, 4.662, 5.874], [0.628, 10.605, 19.255], [3.612, 7.051, 21.627], [6.099, 1.804, 23.386], [3.612, 10.55, 21.629], [5.912, 3.438, 19.245], [6.141, 7.051, 21.43], [0.894, 7.047, 21.451], [2.329, 5.154, 19.535], [6.098, 5.302, 23.384], [3.299, 1.797, 23.447], [2.202, 1.443, 19.239], [8.539, 8.799, 23.45], [0.853, 5.297, 23.407], [6.099, 8.807, 23.38], [8.868, 3.544, 21.635], [0.452, 3.098, 17.69], [5.458, 7.12, 19.072], [3.834, 10.646, 19.195], [4.926, 8.962, 19.759], [9.796, 6.925, 15.918], [4.24, 0.509, 17.198], [6.141, 10.558, 21.426], [2.15, 7.048, 23.03], [8.219, 8.971, 16.041], [0.074, 5.282, 14.771], [9.011, 3.299, 18.612], [9.986, 1.796, 21.93], [5.307, 6.681, 15.307], [7.392, 10.549, 23.014], [2.235, 9.307, 19.353], [0.895, 10.549, 21.449], [7.633, 4.754, 18.181], [1.709, 0.521, 13.557], [2.15, 3.546, 23.03], [5.177, 5.305, 19.814], [9.983, 5.296, 21.932], [5.01, 3.499, 17.473], [7.391, 7.048, 23.017], [2.15, 10.548, 23.031], [8.868, 10.547, 21.633], [1.665, 8.258, 16.253], [0.326, 7.194, 18.525], [6.143, 3.547, 21.427], [1.376, 3.484, 19.454], [5.162, 4.718, 15.436], [8.46, 7.445, 18.58], [7.391, 3.545, 23.016], [3.299, 8.798, 23.446], [4.73, 5.3, 21.911], [0.227, 1.85, 16.085], [2.053, 7.109, 19.472], [0.896, 3.542, 21.448], [3.614, 3.549, 21.631], [8.122, 6.313, 16.962], [10.365, 8.907, 15.846], [10.117, 4.634, 19.662], [4.729, 8.802, 21.908], [4.731, 1.8, 21.91], [5.855, 8.821, 15.089], [0.854, 8.799, 23.407], [8.537, 5.295, 23.448], [8.716, 2.499, 16.574], [9.984, 8.798, 21.932], [10.151, 1.835, 19.8], [9.906, 8.95, 19.776], [0.102, 10.472, 17.277], [0.855, 1.8, 23.407], [8.541, 1.795, 23.449], [7.478, 2.323, 19.259], [8.869, 7.048, 21.638], [3.298, 5.3, 23.445], [4.761, 1.832, 19.8], [4.905, 3.595, 16.155], [4.507, 2.419, 15.444], [7.319, 8.553, 14.898], [6.139, 6.871, 17.141], [7.548, 3.009, 14.563], [9.706, 7.827, 18.978], [4.24, 4.905, 12.664], [6.117, 3.434, 12.439], [7.374, 6.978, 14.774], [4.763, 3.644, 12.372], [0.206, 5.086, 12.801], [3.679, 1.206, 15.964], [1.772, 5.969, 15.406], [2.875, 10.378, 13.767], [3.753, 10.706, 14.772], [8.323, 3.384, 15.61], [3.686, 7.117, 18.371], [7.876, 9.174, 13.576], [8.704, 4.711, 15.701], [2.25, 1.619, 16.176], [3.583, 7.421, 15.269], [2.3, 7.212, 15.669]]}, "run_times": ["melt and quench of 2 cells with the learned potential PET-MAD, 64 runs (166 atoms): 1,981 to 5,864 s each on 4 vCPUs (AMD EPYC, Intel Xeon).", "r²SCAN relaxation, 127 runs (166 atoms): 99 to 917 s each on 16 vCPUs (AMD EPYC, Intel Xeon).", "HSE06 single point, 4 runs (166 atoms): 399 to 1,049 s each on 16 vCPUs (AMD EPYC, Intel Xeon)."]}